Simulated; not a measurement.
{"formula": "Pd5GaTe", "space_group": "P4/mmm", "property": "relaxed structure and formation energy", "method": {"name": "r²SCAN", "program": "dft", "known_error": "On alloys and other crystals with few anions or none in our tests, it missed measured formation enthalpies by 0.05 eV per atom and volumes by 1.5% on average. Its competing phases and elements may have used any of our builds. Put on one zero, their energies agreed within 0.13 meV per atom in nine of ten, but about one magnetic run in fifty ended in another state."}, "notes": ["A learned potential took the relaxation's first steps, and DFT finished it. No distortion of lower symmetry was looked for, except any that an order of spins or orbitals brings, so the crystal may be unstable against one.", "The values with spin–orbit coupling rest on a further run, with no atom moved. All the others leave it out.", "The hull is built from a list of measured and predicted phases of these elements, in the same method. Most of those were relaxed by a learned potential and then loosely by DFT, which in a few left the potential's cell as it was.", "In our tests the cohesive energies of 22 transition metals missed by 0.4 eV per atom on average, and a compound carries its elements' errors in proportion.", "The states at the Fermi level are averaged over about 0.1 eV.", "A label such as Pd1 counts that element's sites, in the structure's order.", "Our list of phases has no other structure of this formula, so none was compared."], "values": {"formation_energy_eV_per_atom": -0.417, "energy_above_hull_meV_per_atom": 21, "cohesive_energy_eV_per_atom": 4.08, "band_gap_eV": 0.0, "states_at_fermi_level_per_eV_per_atom": 0.47, "unenhanced_sommerfeld_coefficient_mJ_per_K2_per_mol_of_atoms": 1.11, "density_g_per_cm3": 10.32, "volume_Å3_per_atom": 16.76, "magnetic_order": "none", "formation_energy_with_spin_orbit_eV_per_atom": -0.409, "band_gap_with_spin_orbit_eV": 0.0, "states_at_fermi_level_with_spin_orbit_per_eV_per_atom": 0.48, "dimensions_of_bonding": 3, "is_polar": false, "nearest_neighbours_Å": {"Pd–Te": 2.7, "Pd–Ga": 2.72, "Pd–Pd": 2.72}, "neighbours": {"Pd1": "8 Pd at 2.72 Å and 4 Ga at 2.84 Å [cuboctahedron]", "Pd2": "2 Te at 2.70 Å, 6 Pd (2 at 2.72 and 4 at 2.84 Å) and 2 Ga at 2.72 Å", "Ga": "12 Pd (8 at 2.72 and 4 at 2.84 Å) [cuboctahedron]", "Te": "8 Pd at 2.70 Å [distorted TePd₈ cube]"}, "lowest_mixture_of_other_formulas": [{"formula": "Pd13Ga5", "space_group": "C2/m", "share_of_atoms": 0.514, "formation_energy_eV_per_atom": -0.558, "structure_is_from": "the Materials Project"}, {"formula": "Pd3Te2", "space_group": "R32", "share_of_atoms": 0.265, "formation_energy_eV_per_atom": -0.398, "structure_is_from": "OQMD"}, {"formula": "Pd5Te", "space_group": "C2/m", "share_of_atoms": 0.22, "formation_energy_eV_per_atom": -0.208, "structure_is_by_analogy": true}], "energy_above_that_mixture_meV_per_atom": 21}, "structure": {"cell": {"a": 4.015, "c": 7.279}, "sites": [["Pd", "1a", 0, 0, 0], ["Pd", "4i", 0, 0.5, 0.253], ["Ga", "1c", 0.5, 0.5, 0], ["Te", "1b", 0, 0, 0.5]], "relaxed_in": "r²SCAN", "before_relaxation": {"source": "a calculated one, made by putting other elements into a structure from the Materials Project or the Crystallography Open Database and relaxing it with the learned potential PET-OMat", "space_group": "P4/mmm", "cell": {"a": 4.051, "c": 7.324}, "sites": [["Pd", "1a", 0, 0, 0], ["Pd", "4i", 0, 0.5, 0.2542], ["Ga", "1c", 0.5, 0.5, 0], ["Te", "1b", 0, 0, 0.5]]}}, "notes_on_the_results": {"notes": ["The formation energy is relative to fcc Pd (ferromagnetic in r²SCAN, unlike the real metal; the moments lower that metal by about 10 meV per Pd atom), α-Ga and trigonal Te.", "The relaxed crystal is itself among the listed phases, one from Alexandria.", "No lower state came from starting with parallel spins."]}, "run_times": {"relaxation_and_ground_state": ["The learned potential PET-MAD, first guess at the structure, which DFT may not use (7 atoms): 13 s on 4 vCPUs (Intel Xeon).", "r²SCAN single point, 5 runs (7 atoms): from 5 s (294 k-points, light settings) to 19 s (294 k-points, spin-polarised, light settings) on 4 vCPUs, summing to 53 s.", "r²SCAN relaxation (7 atoms, 405 k-points, 6 steps): 14 s on 4 vCPUs (Intel Xeon 6975P-C).", "r²SCAN single point with band energies (7 atoms, 384 k-points, bands at 175 k-points): 10 s on 4 vCPUs (AMD EPYC).", "r²SCAN single point with density of states (7 atoms, 144 k-points, 1,152-point k-mesh for the density of states): 13 s on 4 vCPUs (AMD EPYC).", "r²SCAN+SOC single point with density of states (7 atoms, 144 k-points, 1,152-point k-mesh for the density of states): 17 s on 16 vCPUs (AMD EPYC).", "Together these used 11 vCPU-minutes."]}}